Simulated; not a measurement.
{"formula": "Cu3MoO3F3", "space_group": "R3", "property": "infrared spectrum", "method": {"name": "r²SCAN, from the harmonic vibrations at Γ and the Born charges", "program": "dft", "known_error": "In our tests of r²SCAN on 200 measured infrared and Raman lines of 41 crystals, half of the frequencies were within 1.6% and nine in ten within 7%, soft ones worst, but no intensity was compared with a measurement."}, "notes": ["By symmetry, the optical modes are 9A + 9E, seen in both Raman and infrared spectra.", "Only a few kinds of bond are examined in naming a mode's motion, so it may also stretch others.", "The lines are at their harmonic, transverse frequencies. Stability away from Γ wasn't calculated. Intensities are areas, averaged over directions and for a mole of the formula as it's written. A relative one has the largest as 100. Brackets give the direction of the field that is absorbed. Only the main shares of the kinetic energy are given.", "The remaining notes are on the crystal's structure and ground state.", "r²SCAN binds monovalent Cu in oxides too weakly against divalent Cu and the metal, by about 0.1 eV for each Cu atom in our test against measurement. So it makes Cu₂O unstable against CuO and Cu, though the real one is stable.", "r²SCAN puts Cu's and Ag's filled d levels too high, so such a compound's gap is typically 0.8 to 1.5 eV too narrow, and can close."], "caution": "Some of these results are doubtful; see the notes after them.", "values": {"infrared_active_lines": 18, "strongest_line_cm-1": 702, "its_intensity_km_per_mol": 3121, "total_intensity_km_per_mol": 5577, "highest_polar_longitudinal_frequency_cm-1": 751, "lines": [{"frequency_cm-1": 59, "symmetry": "A (∥ c)", "relative_intensity": 0, "raman_active": true, "kinetic_energy": "Cu 98%"}, {"frequency_cm-1": 61, "symmetry": "A (∥ c)", "relative_intensity": 0, "raman_active": true, "kinetic_energy": "Cu 88%"}, {"frequency_cm-1": 78, "symmetry": "E (⊥ c)", "relative_intensity": 0, "raman_active": true, "kinetic_energy": "Cu 51%, F 24%, O 23%"}, {"frequency_cm-1": 100, "symmetry": "A (∥ c)", "relative_intensity": 4, "raman_active": true, "kinetic_energy": "Cu 62%, F 17%"}, {"frequency_cm-1": 109, "symmetry": "E (⊥ c)", "relative_intensity": 1, "raman_active": true, "kinetic_energy": "Cu 55%, F 29%"}, {"frequency_cm-1": 143, "symmetry": "E (⊥ c)", "relative_intensity": 4, "raman_active": true, "kinetic_energy": "F 48%, Cu 45%"}, {"frequency_cm-1": 194, "symmetry": "E (⊥ c)", "relative_intensity": 1, "raman_active": true, "kinetic_energy": "O 53%, Mo 17%, Cu 17%"}, {"frequency_cm-1": 208, "symmetry": "A (∥ c)", "relative_intensity": 0, "raman_active": true, "kinetic_energy": "F 91%"}, {"frequency_cm-1": 217, "symmetry": "E (⊥ c)", "relative_intensity": 1, "raman_active": true, "kinetic_energy": "Cu 63%"}, {"frequency_cm-1": 294, "symmetry": "A (∥ c)", "relative_intensity": 8, "raman_active": true, "kinetic_energy": "F 69%, Mo 27%"}, {"frequency_cm-1": 300, "symmetry": "E (⊥ c)", "relative_intensity": 12, "raman_active": true, "kinetic_energy": "F 67%, Mo 16%"}, {"frequency_cm-1": 319, "symmetry": "A (∥ c)", "relative_intensity": 5, "raman_active": true, "kinetic_energy": "O 77%"}, {"frequency_cm-1": 385, "symmetry": "E (⊥ c)", "relative_intensity": 22, "raman_active": true, "kinetic_energy": "F 87%"}, {"frequency_cm-1": 428, "symmetry": "A (∥ c)", "relative_intensity": 0, "raman_active": true, "kinetic_energy": "O 97%", "motion": "stretches Cu–O"}, {"frequency_cm-1": 444, "symmetry": "E (⊥ c)", "relative_intensity": 2, "raman_active": true, "kinetic_energy": "O 82%", "motion": "stretches Cu–O"}, {"frequency_cm-1": 451, "symmetry": "A (∥ c)", "relative_intensity": 14, "raman_active": true, "kinetic_energy": "F 84%"}, {"frequency_cm-1": 702, "symmetry": "E (⊥ c)", "relative_intensity": 100, "raman_active": true, "kinetic_energy": "O 86%", "motion": "stretches Mo–O"}, {"frequency_cm-1": 746, "symmetry": "A (∥ c)", "relative_intensity": 2, "raman_active": true, "kinetic_energy": "O 94%", "motion": "stretches Mo–O"}]}, "structure": {"cell": {"a": 5.451, "c": 13.937}, "sites": [["Cu", "3a", 0, 0, 0], ["Cu", "3a", 0, 0, 0.1985], ["Cu", "3a", 0, 0, 0.5399], ["Mo", "3a", 0, 0, 0.7918], ["O", "9b", 0.0012, 0.2963, 0.8528], ["F", "9b", 0.0564, 0.6672, 0.358]], "relaxed_in": "r²SCAN", "starting_structure": "a calculated one from the Open Quantum Materials Database"}, "ground_state": {"method": "r²SCAN", "program": "dft", "energy_above_hull_meV_per_atom": 93, "magnetic_order": "none"}, "notes_on_the_results": {"notes": ["The Born charges, as means over directions and each element's atoms, are 0.93 for Cu, 6.72 for Mo, −1.70 for O and −1.47 for F. A line's dipole needn't follow from the mean Born charges, since their principal values run from 0.49 to 1.47 for Cu, from −3.62 to −0.52 for O and from −2.60 to −0.70 for F.", "In this method a strain lowers the structure's energy, so it is mechanically unstable, and these values are for it undistorted.", "The remaining notes are on the crystal's structure and ground state.", "The crystal's relaxation moved far from the starting structure."]}, "run_times": {"this_property": ["r²SCAN DFPT Γ-point phonons, permittivity and Born charges with their ground state (10 atoms, 6×6×6 k-mesh, further k-points of its own for the field's response): 81 s on 16 vCPUs (Intel Xeon)."]}}